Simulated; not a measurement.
{"formula": "KEuPd2F8", "space_group": "I422", "property": "magnetic ordering temperature, exchange couplings and magnons", "method": {"name": "r²SCAN+U (U = 5.4 eV on Eu) linear response, with a classical Monte Carlo", "program": "The DFT code and UppASD 6.0.2", "known_error": "Our tests had too few crystals with such spins to give its error."}, "notes": ["The spins are turned slightly, with all the electrons free to relax, and the energy is mapped on E = −Σ J e·e over pairs of unit vectors, so a positive J favours parallel spins.", "The response is on a k-mesh of 216 points, with 132 empty bands and a smearing of 0.05 eV.", "The remaining notes are on the crystal's structure and ground state.", "r²SCAN can make the volume of a compound of divalent Eu 5% too small. It also binds trivalent Eu too weakly, by about 0.6 eV for each Eu atom beyond its usual error, in our test against measurement.", "r²SCAN can choose the wrong magnetic order in a metal."], "caution": "Some of these results are doubtful; see the notes after them.", "structure": {"cell": {"a": 5.794, "c": 10.604}, "sites": [["K", "2a", 0, 0, 0], ["Eu", "2b", 0, 0, 0.5], ["Pd", "4d", 0, 0.5, 0.25], ["F", "16k", 0.1551, 0.3108, 0.6192]], "relaxed_in": "r²SCAN", "starting_structure": "a calculated one, made by putting other elements into a structure from the Materials Project or the Crystallography Open Database and relaxing it with the learned potential PET-OMat"}, "values": {"curie_temperature_K": null}, "ground_state": {"method": "r²SCAN", "program": "dft", "energy_above_hull_meV_per_atom": 29, "magnetic_order": "ferromagnetic"}, "notes_on_the_results": {"notes": ["In this calculation it is an insulator, with a gap of 0.55 eV. That is judged on a k-mesh, between whose points so narrow a gap may close. Its spins are Eu 6.00 μB, with what they induce around them.", "No coupling reaches 0.01 meV, so its spins are as good as free, and there are no values.", "In our tests this response put near neighbours' couplings up to about 4 meV too far in favour of the order that it started from. With couplings as weak as these, that can decide whether the order is stable, and raise its temperature and its magnons' energies and speeds.", "The remaining notes are on the crystal's structure and ground state.", "Its Eu has a moment of about 6 μB, which marks it as trivalent, or nearly so. The real trivalent ion has no moment in its ground state, since its orbital moment, which is left out here, cancels its spin. r²SCAN also puts its one empty majority-spin 4f level at or just above the Fermi level, which closes any real gap or makes it far too narrow.", "The ground state's Fermi level lies about 0.1 eV below a gap of about 1.4 eV, with 1 hole between them for every 12 atoms. r²SCAN puts europium's filled 4f states too high, which often closes a gap, and then makes its magnetic order unreliable. In that functional the crystal's electrons nearly fill whole bands, so the real one may well be a semiconductor."]}, "run_times": {"this_property": ["r²SCAN+U single point (12 atoms, 5×5×5 k-mesh, spin-polarised, light settings): 20 s on 4 vCPUs (Intel Xeon).", "r²SCAN+U single point with exchange couplings (12 atoms, 6×6×6 k-mesh, spin-polarised): 4.6 min on 16 vCPUs (Intel Xeon).", "Together these used 74 vCPU-minutes."]}}